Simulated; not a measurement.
{"formula": "La2CoGaO6", "space_group": "R-3", "property": "band gap", "method": {"name": "HSE06, without phonons or spin–orbit coupling, but for the values that name the coupling", "program": "dft", "known_error": "In our tests on eight compounds of Cr, Fe, Co or Ni without moments, HSE06's gap was always wider than the measured one, by 0.5 to 2.3 eV, about as much as it lay above plain r²SCAN's."}, "notes": ["If this gap lies between the filled and the empty d levels of Co, HSE06 may overstate it, since in pyrite it sets such levels over 1 eV farther apart than GW does (Zhang and Jiang, 2021, Front. Chem. 9, 747972).", "Coordinates of k are in the reciprocal axes of the conventional cell."], "structure": {"cell": {"a": 5.466, "c": 13.174}, "sites": [["La", "6c", 0, 0, 0.2495], ["Co", "3a", 0, 0, 0], ["Ga", "3b", 0, 0, 0.5], ["O", "18f", 0.0041, 0.4488, 0.7493]], "relaxed_in": "r²SCAN+U (U = 2.3 eV on Co)", "starting_structure": "a calculated one from the Materials Project"}, "values": {"band_gap_eV": 3.68, "gap_type": "direct", "valence_top_at": "zone-boundary point k = (0, 0.5, 1)", "conduction_bottom_at": "zone-boundary point k = (0, 0.5, 1)", "least_direct_gap_eV": 3.68, "band_gap_with_spin_orbit_eV": 3.67}, "ground_state": {"method": "r²SCAN+U", "program": "dft", "energy_above_hull_meV_per_atom": 0, "band_gap_eV": 2.42, "magnetic_order": "none"}, "notes_on_the_results": {"notes": ["The gap with spin–orbit coupling is HSE06's, less the 0.01 eV that the coupling takes from the gap in r²SCAN on this structure."]}, "run_times": {"this_property": ["HSE06 single point with band energies (10 atoms, 108 k-points, bands at 4 k-points): 20 s on 16 vCPUs (AMD EPYC).", "r²SCAN single point, 2 runs (10 atoms): 7 s (98 k-points) and 11 s (7×7×7 k-mesh) on 4 vCPUs (AMD EPYC).", "r²SCAN single point with band energies, 2 runs (10 atoms, 98 k-points): 7 s (bands at 7 k-points) and 11 s (bands at 91 k-points) on 4 vCPUs (AMD EPYC).", "r²SCAN+SOC single point with band energies (10 atoms, 98 k-points, with a search for the band edges over many further k-points): 13 s on 16 vCPUs (AMD EPYC).", "Together these used 11 vCPU-minutes.", "Of these, the runs added for a hybrid functional (methods run: HSE06) used 5.3 vCPU-minutes.", "Of these, the runs added for a study of the band edges with spin–orbit coupling (methods run: r²SCAN, r²SCAN+SOC) used 5.9 vCPU-minutes.", "A calculation may also rest on runs that weren't added for it."]}}